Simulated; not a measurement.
{"formula": "NaLi2CuBr4", "space_group": "I-42m", "property": "point defect", "of": {"defect": "O on Br's site"}, "method": {"name": "r²SCAN+rVV10 supercell at one k-point, searched from several starting structures in PBEsol, corrected for its size, and set against HSE06's band edges", "program": "VASP 6.6.1, with our DFT code for the band edges and the permittivity, and pydefect 0.10.1 for the correction", "known_error": "Twenty-four acceptors' levels were 0.26 eV from measured ones on average, and mostly too deep; formation energies were 0.5 eV off for Schottky and Frenkel pairs, nearly all in halides, and a like calculation of neutral oxygen vacancies was 0.8 eV off."}, "notes": ["Charges from +1 to −1 were calculated, in a supercell of 48 atoms whose images lie 11.1 Å apart. There, at one mean-value k-point, away from Γ, VASP relaxed eight defect structures with PBEsol, and then, with r²SCAN+rVV10, the best at each charge that the defect held. A relaxation stops, often at its first step in the second functional, once it is predicted to gain under 4 meV more in the first or 8 meV in the second, and that gain is counted. One that runs out of steps may have up to 50 meV left. The size correction (after Kumagai and Oba) uses a static permittivity of 4.7.", "Only the nearest neighbours are listed, so longer bonds may be left out.", "The remaining notes are on the crystal's structure and ground state.", "r²SCAN binds monovalent Cu in halides too weakly against divalent Cu and the metal, by 0.3 to 0.5 eV for each Cu atom in our tests against measurement. So it makes the real CuCl, CuBr and CuI unstable, and halides with less Cu too stable.", "r²SCAN+rVV10 puts Cu's and Ag's filled d levels too high, so such a compound's gap is typically 1 to 2 eV too narrow, and can close."], "caution": "Some of these results are doubtful; see the notes after them.", "values": {"stable_charges": null, "transition_levels": null, "formation_energy_with_fermi_level_at_valence_band_top_eV": null, "formation_energy_with_fermi_level_in_mid_gap_eV": null}, "structure": {"cell": {"a": 6.039, "c": 11.353}, "sites": [["Na", "2a", 0, 0, 0], ["Li", "4d", 0, 0.5, 0.25], ["Cu", "2b", 0, 0, 0.5], ["Br", "8i", 0.2263, 0.2263, 0.3675]], "relaxed_in": "r²SCAN+rVV10", "starting_structure": "a calculated one from the Alexandria database"}, "ground_state": {"method": "r²SCAN+rVV10", "program": "our DFT code", "energy_above_hull_meV_per_atom": 66, "magnetic_order": "none"}, "notes_on_the_results": {"notes": ["The band edges are HSE06's, by our DFT code, 4.0 eV apart. Aligned by the mean electrostatic potential, HSE06's valence-band top lies 1.13 eV below r²SCAN+rVV10's, and its conduction-band bottom 0.25 eV above r²SCAN+rVV10's, whose gap is 2.65 eV with the supercell's settings. Unless it is said below, a deep level stays put while those edges move, so its depth changes by that edge's shift.", "The defect's levels aren't settled, since at a charge of +1 the whole cell rearranged. Started from the same rearrangement, the perfect supercell gains nothing that matters in PBEsol, so the rearrangement is the defect's own, and reaches too far for this cell.", "The study goes on without counting those runs of the defect, so none of the numbers below is settled. As the Fermi level rises through the gap, the defect's charge goes from 0 to −1. (0/−1) lies 2.03 eV above the valence-band top and 2.00 eV below the conduction-band bottom: its hole traps itself on a single Cu (one with 3 Br and 1 O neighbours). That comes from the closed shell's own orbital, counted from the band edge, which avoids the self-interaction that spreads such a carrier. This level moves with that edge, so HSE06's shift is no part of its depth. A missing state could only deepen the acceptor level.", "At a charge of −1, it has 2 Li at 1.79 Å, 1 Cu at 1.86 Å and 1 Na at 2.19 Å, where Br had 1 Cu at 2.45 Å, 2 Li at 2.53 Å and 1 Na at 2.78 Å, and one Cu atom has moved 0.8 Å towards the defect's site. At a charge of 0 the defect has the trapped hole. 79% of its orbital is on one Cu, with 15% on one O nearby. The Cu's bond to O, of 1.86 Å, shortens by 0.05 Å, and its 3 bonds to Br, of 2.60 to 2.76 Å, change by between −0.31 and +0.13 Å. The Cu moves 0.30 Å relative to those neighbours.", "Formation energy, not settled: 1.00 eV with the Fermi level in mid-gap (1.00 eV at the valence-band top and −1.01 eV at the conduction-band bottom), with chemical potentials, counted from the elements at 0 K, of −1.61 eV for O and −0.71 eV for Br, in equilibrium with elemental Cu, solid Cu₃Br₄ from OQMD and solid CuO from the Materials Project. By these energies the crystal can't form from Br₂ at 1000 K and 1 bar (−1.08 eV for Br), so, of the growths that its competing phases allow, the one that needs the least of that gas is taken, whether or not it is the best. Where the energy is below zero, the defect would form until it had moved the Fermi level. These energies put the crystal 66 meV per atom above its competing phases of other formulas, so it is taken as level with them, which narrows the chemical potentials' range or fixes them.", "At a charge of 0 the defect can capture an electron from the conduction-band bottom, which frees 2.00 eV. Its luminescence isn't settled, since its levels aren't, so these numbers are only for information. The atoms then move, by 3.8 amu^½ Å in mass-weighted distance, and give 0.49 eV to phonons, so the emission peaks at 1.51 eV. Of that relaxation, 0.22 eV is the correction for the cell's size, mostly for the ions' polarisation beyond it. The motion and its forces are only those within the cell. By the forces that set off that motion, the phonons' mean energy is 50 meV, and so the Huang–Rhys factor is 9.7. That makes the band 0.37 eV wide at half its height in the cold, and 0.43 eV at 300 K. The two states' parabolas cross 1.2 eV up, which is the classical barrier to capture without light. Any error in HSE06's gap passes into these energies.", "At a charge of +1 at least one starting structure didn't settle, or rearranged the whole cell, and is left out.", "These further numbers aren't settled. A state at a charge of +1 isn't counted, since the whole cell rearranged. If it is counted, then by r²SCAN+rVV10's own states, at +1, 0 and −1, without the trapped one, (+1/0) lies 0.18 eV above the valence-band top."]}, "run_times": {"this_property": ["Our DFT code, r²SCAN single point, 2 runs (8 atoms): 10 s (75 k-points) and 13 s (200 k-points) on 4 vCPUs (Intel Xeon).", "Our DFT code, r²SCAN single point with band energies, 3 runs (8 atoms): from 11 s (75 k-points, bands at 3 k-points) to 16 s (75 k-points, bands at 49 k-points) on 4 vCPUs (Intel Xeon), summing to 40 s.", "Our DFT code, HSE06 single point (8 atoms, 75 k-points): 33 s on 16 vCPUs (Intel Xeon).", "Our DFT code, r²SCAN DFPT Γ-point phonons, permittivity and Born charges with their ground state (8 atoms, 75 k-points, further k-points of its own for the field's response): 25 s on 16 vCPUs (Intel Xeon).", "pydefect, finite-size charge corrections, 14 runs: 2 to 3 s each on 4 vCPUs, summing to 31 s.", "Its runs, timed or not, include those on the perfect crystal, and any on an element, but not those behind its hull of competing phases."]}}